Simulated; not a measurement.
{"formula": "LaAlO3", "space_group": "Cmcm", "property": "point defect", "of": {"defect": "Al vacancy", "site": ["Al", "4c", 0, 0.406, 0.25]}, "method": {"name": "r²SCAN supercell at one k-point, searched from several starting structures in PBEsol, corrected for its size, and set against HSE06's band edges", "program": "VASP 6.6.1, with our DFT code for the band edges and the permittivity, and pydefect 0.10.1 for the correction", "known_error": "This sort of defect wasn't checked systematically, but donors' levels deeper than 0.1 eV were 0.4 eV from measured ones on average, and anion vacancies' 0.6 eV, and localised holes were up to 0.8 eV too deep; formation energies were 0.5 eV off for Schottky and Frenkel pairs, nearly all in halides, and a like calculation of neutral oxygen vacancies was 0.8 eV off."}, "notes": ["Each charge's spin was chosen at a k-point that splits degenerate levels, and in PBEsol unless another came close there, so a higher one may be the true one. Only the nearest neighbours are listed, so longer bonds may be left out. HSE06 often makes so wide a gap too narrow, by a few tenths of an eV or, in the widest, by over 2 eV, so levels may lie further from one edge or both than is given, and one just inside the true gap may be missed. The edges' error also passes into the formation energies of charged states, and of those with a shallow or localised carrier.", "The remaining notes are on the crystal's structure and ground state.", "The gap in r²SCAN is typically 20 to 30% too narrow, by our tests."], "caution": "Some of these results are doubtful; see the notes after them.", "structure": {"cell": {"a": 12.304, "b": 7.095, "c": 10.177}, "sites": [["La", "4a", 0, 0, 0], ["La", "8e", 0.3292, 0, 0], ["Al", "4c", 0, 0.406, 0.25], ["Al", "8g", 0.1289, 0.7944, 0.25], ["O", "4c", 0, 0.9042, 0.25], ["O", "8f", 0, 0.3118, 0.0911], ["O", "8g", 0.1191, 0.5458, 0.25], ["O", "16h", 0.1773, 0.1565, 0.5936]], "relaxed_in": "r²SCAN", "starting_structure": "a calculated one from the Alexandria database"}, "values": {"host_band_gap_eV": 6.08, "stable_charges": [3, 2, 1, -2, -3], "transition_levels": [{"charges": "+3/+2", "above_valence_band_eV": 0.89, "below_conduction_band_eV": 5.19}, {"charges": "+2/+1", "above_valence_band_eV": 1.36, "below_conduction_band_eV": 4.72}, {"charges": "+1/-2", "above_valence_band_eV": null, "below_conduction_band_eV": null}, {"charges": "-2/-3", "above_valence_band_eV": 2.38, "below_conduction_band_eV": 3.7, "kind": "hole localised at the defect"}], "formation_energy_with_fermi_level_at_valence_band_top_eV": {"+3": 0.73, "+2": 1.62, "+1": 2.99, "0": 5.2, "-1": 7.17, "-2": 8.86, "-3": 11.24}, "formation_energy_with_fermi_level_in_mid_gap_eV": 2.12, "growth_for_these_energies": {"favours_the_defect": "most", "chemical_potentials_from_elements_at_0_K_eV": {"Al": -6.82}, "in_equilibrium_with": ["O₂ gas at 1000 K and 1 bar", "solid La₄Al₂O₉ from the Materials Project"]}, "opposite_growth": {"chemical_potentials_from_elements_at_0_K_eV": {"Al": -0.16}, "in_equilibrium_with": ["solid Al₂O₃ from the Materials Project", "solid LaAl₃ from the Materials Project"], "adds_to_formation_energy_eV": 6.66}, "unpaired_electrons": {"+3": 0, "+2": 1, "+1": 2, "-2": 1, "-3": 0}, "capture_of_a_carrier": {"charge_before": -2, "captures": "electron", "zero_phonon_line_eV": 3.7, "relaxation_energy_eV": 1.29, "mean_phonon_energy_meV": 57, "huang_rhys_factor": 22.7, "classical_barrier_to_nonradiative_capture_eV": 1.12, "emission_peak_if_radiative_eV": 2.41, "emission_width_at_300_K_eV": 0.71}}, "ground_state": {"method": "r²SCAN", "program": "our DFT code", "energy_above_hull_meV_per_atom": 50, "magnetic_order": "none"}, "notes_on_the_results": {"notes": ["Charges from +3 to −3 were calculated, in a supercell of 90 atoms whose images lie 10.2 Å apart. There, at one mean-value k-point, away from Γ, VASP relaxed 57 defect structures with PBEsol, and then, with r²SCAN, the best at each charge that the defect held. A relaxation stops, often at its first step in the second functional, once it is predicted to gain under 4 meV more in the first or 8 meV in the second, and that gain is counted. One that runs out of steps may have up to 50 meV left. The size correction (after Kumagai and Oba) uses a static permittivity of 10.8 to 15.0 by axis. Of two sites it is on the one that is lowest at a charge of −3, by 0.15 eV in PBEsol. Its other charges were started only there, and on another site its levels may differ.", "Aligned by the mean electrostatic potential, HSE06's valence-band top lies 0.75 eV below r²SCAN's, and its conduction-band bottom 0.31 eV above r²SCAN's, whose gap is 5.02 eV with the supercell's settings. Unless it is said below, a deep level stays put while those edges move, so its depth changes by that edge's shift.", "The level (+1/−2) isn't settled, since if the localised hole comes out too deep, it comes out too near the valence band. The crossing (+1/−3) doesn't depend on that, and lies 2.06 eV above the valence-band top. At the level (−2/−3) the hole is localised on a single O (one with 1 Al and 2 La neighbours). Its energy is taken from the orbital that it empties, in the distorted cell with that orbital filled, since r²SCAN would spread it out, and moves with the valence-band top from r²SCAN to HSE06.", "At a charge of −3, its 4 nearest O (at first 1.76 Å away) move about 0.4 Å outwards. At a charge of +1, with two unpaired electrons and 52% of the atoms' spin on one O, one O atom nearby moves 1.9 Å, into the empty site, and then has 1 O at 1.31 Å. At a charge of +2, with one unpaired electron and 75% of the atoms' spin on two O, one O atom nearby moves 1.9 Å, into the empty site, and then has 2 O at 1.37 to 1.48 Å. At a charge of +3, one O atom nearby moves 1.7 Å, into the empty site, and then has 2 O at 1.44 Å, while one other O atom moves 1.4 Å towards the site, and 4 atoms have between them formed 3 O–O bonds of 1.44 Å. At a charge of −2 the defect has the localised hole. 82% of its orbital is on one O. The O's bond to Al, of 1.73 Å, lengthens by 0.08 Å, and its 2 bonds to La, of 2.44 Å, lengthen by 0.18 Å. The O moves 0.28 Å out of the plane of those three.", "At a charge of −1 it or the atoms near it can rearrange, but the best such structure that was found misses being stable by 0.27 eV where it comes nearest: one O atom nearby moves 2.5 Å, into the empty site, and then has 1 O at 1.53 Å and 1 Al at 1.85 Å.", "At a charge of −2 the defect can capture an electron from the conduction-band bottom, which frees 3.70 eV. The atoms then move, by 3.4 amu^½ Å in mass-weighted distance, and give 1.29 eV to phonons, so the emission peaks at 2.41 eV. Of that relaxation, 0.42 eV is the correction for the cell's size, mostly for the ions' polarisation beyond it. The motion and its forces are only those within the cell. By the forces that set off that motion, the phonons' mean energy is 57 meV, and so the Huang–Rhys factor is 23. That makes the band 0.64 eV wide at half its height in the cold, and 0.71 eV at 300 K. The two states' parabolas cross 1.1 eV up, which is the classical barrier to capture without light. Any error in HSE06's gap passes into these energies. Stiff modes rule the phonons' mean energy, so the Huang–Rhys factor is a lower bound. In our tests in GaN, this method's emission peaks were 0.15 to 0.9 eV too low.", "At a charge of +2 and +1 at least one starting structure didn't settle, or rearranged the whole cell, and is left out. At a charge of −1 or above, the vacancy's holes can bond the anions around it in many ways. So further starting structures brought those anions together, or moved one towards the empty site. The most promising new structures, if any, were also relaxed in r²SCAN, and count where it finds them clearly lower. A still lower one isn't ruled out. Much of the conduction-band bottom lies on La, whose 4f levels r²SCAN misplaces, so the defect's levels are less sure than usual.", "By this method a hole also traps itself in the perfect crystal, by 0.72 eV, so no more than the rest of its depth binds it to the defect.", "These numbers aren't settled, and are only for information. Counted from the valence-band top, the runs put the level (+1/−2) at 1.96 eV.", "O₂ is taken as no richer than at 1000 K and 1 bar, and all else is at 0 K. With the Fermi level less than 2.33 eV below the conduction-band bottom its energy is below zero, so it would form until it had pushed the Fermi level back.", "The remaining notes are on the crystal's structure and ground state.", "The crystal lies 50 meV per atom above another structure of this formula, a measured one (COD 1521190) in space group R-3c."]}, "run_times": {"this_property": ["Our DFT code, r²SCAN single point (30 atoms, 24 k-points): 14 s on 4 vCPUs (AMD EPYC).", "Our DFT code, HSE06 single point with band energies (30 atoms, 18 k-points, bands at 1 k-point): 3.4 min on 16 vCPUs (AMD EPYC).", "Our DFT code, r²SCAN single point with band energies (30 atoms, 48 k-points, bands at 4 k-points): 19 s on 4 vCPUs (AMD EPYC).", "Our DFT code, r²SCAN DFPT Γ-point phonons, permittivity and Born charges with their ground state (30 atoms, 24 k-points, further k-points of its own for the field's response): 66 s on 16 vCPUs (AMD EPYC).", "pydefect, finite-size charge corrections, 66 runs: 2 to 8 s each on 4 vCPUs, summing to 2.9 min.", "Its runs, timed or not, include those on the perfect crystal, and any on an element, but not those behind its hull of competing phases."]}}